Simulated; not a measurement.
{"series": "cyclo[CCHCH2CHCHCHCHCH]* + O* → cyclo[CCCH2CHCHCHCHCH]* + OH*, on the clean faces of conductors", "what_changes": "the face", "about": "These values are gathered from the members' own records, and the series may have further members that aren't given here. A pair of members is compared in the methods that have both. The methods disagree on it if two put it in opposite orders, each by more than any stated margin, and it's otherwise too close to tell if one is within that margin. Signs are counted likewise. A percentage is null where the mean size is within the margin. Agreement between methods doesn't show that they're right.", "quantities": [{"quantity": "the reaction's energy, in eV", "methods_and_checks": ["Plane-wave PAW DFT. rev-vdW-DF2 made the structures and vibrations, from starts that learned potentials proposed, and r²SCAN+rVV10, optB88-vdW and RPBE are single points on those structures. optB88-vdW is close kin to rev-vdW-DF2, so their agreement shows little, and RPBE has no dispersion, so it binds large fragments too weakly. A star marks what is adsorbed. Each fragment is alone in its cell on a clean face, where a film that grows is crowded and rough. Energies are electronic, with no zero-point energy unless they say so. Against 9 binding energies of H, O and small molecules on Ru, Rh and Ir, derived from measurements, the mean absolute error was 0.33 eV (29% of the mean size) in rev-vdW-DF2, 0.49 (43%) in r²SCAN+rVV10, 0.33 (29%) in optB88-vdW and 0.29 (25%) in RPBE. In rev-vdW-DF2, all of them were too strong. RPBE's error is mostly that of NH₃ and two alkanes, which it binds too weakly or not at all. In rev-vdW-DF2, 7 differences between them of over 0.2 eV (0.61 on average) were 25% off, and 100% had the right sign. So rev-vdW-DF2 missed our pass mark (0.2 eV and 25%, with differences under 50% off and 85% right in sign). Trends between faces are barely tested. No measured case had a halogen, a precursor or a large ligand, or was on Mo or a compound."], "members": [{"member": "Cu(111)", "rev-vdW-DF2": -0.29, "r²SCAN+rVV10": -0.32, "optB88-vdW": -0.27, "RPBE": -0.31}, {"member": "Rh(100)", "rev-vdW-DF2": -0.18, "r²SCAN+rVV10": -0.16, "optB88-vdW": -0.15, "RPBE": -0.21}], "agreement": {"margin": 0.05, "all methods but RPBE": {"on_each_member's_sign": {"agree": 2, "disagree": 0}, "on_each_pair's_order": {"agree": 1, "disagree": 0}}, "all methods": {"on_each_member's_sign": {"agree": 2, "disagree": 0}, "on_each_pair's_order": {"agree": 1, "disagree": 0}}, "r²SCAN+rVV10 against rev-vdW-DF2": {"on_each_member's_sign": {"agree": 2, "disagree": 0}, "on_each_pair's_order": {"agree": 1, "disagree": 0}, "mean_difference": -0.005, "mean_absolute_difference_as_percent_of_the_mean_size": 10.6, "mean_absolute_difference_in_changes_between_members_as_percent_of_their_mean_size": 45.5}, "optB88-vdW against rev-vdW-DF2": {"on_each_member's_sign": {"agree": 2, "disagree": 0}, "on_each_pair's_order": {"agree": 1, "disagree": 0}, "mean_difference": 0.025, "mean_absolute_difference_as_percent_of_the_mean_size": 10.6, "mean_absolute_difference_in_changes_between_members_as_percent_of_their_mean_size": 9.1}, "RPBE against rev-vdW-DF2": {"on_each_member's_sign": {"agree": 2, "disagree": 0}, "on_each_pair's_order": {"agree": 1, "disagree": 0}, "mean_difference": -0.025, "mean_absolute_difference_as_percent_of_the_mean_size": 10.6, "mean_absolute_difference_in_changes_between_members_as_percent_of_their_mean_size": 9.1}}}, {"quantity": "the barrier, as the rise from the reactants to the highest of them, the top and the products, in eV", "methods_and_checks": ["Plane-wave PAW DFT. rev-vdW-DF2 made the structures and vibrations, from starts that learned potentials proposed, and r²SCAN+rVV10, optB88-vdW and RPBE are single points on those structures. optB88-vdW is close kin to rev-vdW-DF2, so their agreement shows little, and RPBE has no dispersion, so it binds large fragments too weakly. A star marks what is adsorbed. Each fragment is alone in its cell on a clean face, where a film that grows is crowded and rough. Energies are electronic, with no zero-point energy unless they say so. Against 15 barriers of small molecules on Ru, Rh, Ir and NiAl, derived from measurements (three are those of functionals that match molecular beams, one of them RPBE), the mean absolute error was 0.41 eV (46% of the mean size) in rev-vdW-DF2, 0.50 (55%) in r²SCAN+rVV10, 0.35 (39%) in optB88-vdW and 0.16 (18%) in RPBE. On average rev-vdW-DF2 put the 7 from the gas 0.56 eV (77%) too low, the 5 splittings on the surface 0.29 eV (31%) too low and the 3 recombinations 0.28 eV (22%) too high. In rev-vdW-DF2, 29 differences between them of over 0.2 eV (0.87 on average) were 58% off, and 86% had the right sign. So rev-vdW-DF2 missed our pass mark (0.2 eV and 25%, with differences under 50% off and 85% right in sign). RPBE met it. Trends between faces are barely tested. No measured case had a halogen, a precursor or a large ligand, or was on Mo or a silicide."], "members": [{"member": "Cu(111)", "rev-vdW-DF2": 0.75, "r²SCAN+rVV10": 0.86, "optB88-vdW": 0.79, "RPBE": 0.75}, {"member": "Rh(100)", "rev-vdW-DF2": 1.11, "r²SCAN+rVV10": 1.23, "optB88-vdW": 1.13, "RPBE": 1.08}], "agreement": {"margin": 0.05, "all methods but RPBE": {"on_each_member's_sign": {"agree": 2, "disagree": 0}, "on_each_pair's_order": {"agree": 1, "disagree": 0}}, "all methods": {"on_each_member's_sign": {"agree": 2, "disagree": 0}, "on_each_pair's_order": {"agree": 1, "disagree": 0}}, "r²SCAN+rVV10 against rev-vdW-DF2": {"on_each_member's_sign": {"agree": 2, "disagree": 0}, "on_each_pair's_order": {"agree": 1, "disagree": 0}, "mean_difference": 0.115, "mean_absolute_difference_as_percent_of_the_mean_size": 12.4, "mean_absolute_difference_in_changes_between_members_as_percent_of_their_mean_size": 2.8}, "optB88-vdW against rev-vdW-DF2": {"on_each_member's_sign": {"agree": 2, "disagree": 0}, "on_each_pair's_order": {"agree": 1, "disagree": 0}, "mean_difference": 0.03, "mean_absolute_difference_as_percent_of_the_mean_size": 3.2, "mean_absolute_difference_in_changes_between_members_as_percent_of_their_mean_size": 5.6}, "RPBE against rev-vdW-DF2": {"on_each_member's_sign": {"agree": 2, "disagree": 0}, "on_each_pair's_order": {"agree": 1, "disagree": 0}, "mean_difference": -0.015, "mean_absolute_difference_as_percent_of_the_mean_size": 1.6, "mean_absolute_difference_in_changes_between_members_as_percent_of_their_mean_size": 8.3}}}]}